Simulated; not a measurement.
{"series": "Ir(C2H4)* → Ir* + C2H4* on IrAl(110)", "what_changes": "the layer that covers the face", "about": "These values are gathered from the members' own records, and the series may have further members that aren't given here. A pair of members is compared in the methods that have both. The methods disagree on it if two put it in opposite orders, each by more than any stated margin, and it's otherwise too close to tell if one is within that margin. Signs are counted likewise. A percentage is null where the mean size is within the margin. Agreement between methods doesn't show that they're right.", "quantities": [{"quantity": "the top above the reactants, in eV", "methods_and_checks": ["Plane-wave PAW DFT. rev-vdW-DF2 made the structures and vibrations, from starts that learned potentials proposed, and r²SCAN+rVV10, optB88-vdW and RPBE are single points on those structures. optB88-vdW is close kin to rev-vdW-DF2, so their agreement shows little. RPBE has no dispersion, so it binds large fragments too weakly, to the slab and to each other. A star marks what is adsorbed. Energies are electronic, with no zero-point energy unless they say so. PET-MAD ran with D3 dispersion. A covered cell keeps its whole layer, and no barrier to getting through that is counted. Against 15 barriers of small molecules on Ru, Rh, Ir and NiAl, derived from measurements (three are those of functionals that match molecular beams, one of them RPBE), the mean absolute error was 0.41 eV (46% of the mean size) in rev-vdW-DF2, 0.50 (55%) in r²SCAN+rVV10, 0.35 (39%) in optB88-vdW and 0.16 (18%) in RPBE. On average rev-vdW-DF2 put the 7 from the gas 0.56 eV (77%) too low, the 5 splittings on the surface 0.29 eV (31%) too low and the 3 recombinations 0.28 eV (22%) too high. In rev-vdW-DF2, 29 differences between them of over 0.2 eV (0.87 on average) were 58% off, and 86% had the right sign. So rev-vdW-DF2 missed our pass mark (0.2 eV and 25%, with differences under 50% off and 85% right in sign). RPBE met it. Trends between faces are barely tested. No measured case had a halogen, a precursor or a large ligand, or was on Mo or a silicide. That check is of clean faces. Among spectators only two values were checked, water's binding among O on Ru and CO's barrier to burning among O on Rh (with 0.44 of a layer, against the measured 0.5), and the mean absolute error was 0.18 eV (20% of the mean size) in rev-vdW-DF2, 0.33 (37%) in r²SCAN+rVV10, 0.18 (21%) in optB88-vdW and 0.27 (30%) in RPBE. These are too few for a pass."], "members": [{"member": "none", "note": "In DFT a rough band between a minimum of the reactants and one of the products showed no saddle above both, so the top is the highest minimum on it.", "rev-vdW-DF2": 1.11, "r²SCAN+rVV10": 1.14, "optB88-vdW": 1.11, "RPBE": 1.48}, {"member": "AlCl*, 6 in the cell, or 5.9 a nm²", "note": "On the lowest proposed path DFT couldn't converge this step's saddle, so the barrier is only an estimate, which may be too high or too low. Its own record lists doubts. ", "rev-vdW-DF2": 2.06, "r²SCAN+rVV10": 2.06, "optB88-vdW": 2.06, "RPBE": 2.28}], "agreement": {"margin": 0.05, "all methods but RPBE": {"on_each_member's_sign": {"agree": 2, "disagree": 0}, "on_each_pair's_order": {"agree": 1, "disagree": 0}}, "all methods": {"on_each_member's_sign": {"agree": 2, "disagree": 0}, "on_each_pair's_order": {"agree": 1, "disagree": 0}}, "r²SCAN+rVV10 against rev-vdW-DF2": {"on_each_member's_sign": {"agree": 2, "disagree": 0}, "on_each_pair's_order": {"agree": 1, "disagree": 0}, "mean_difference": 0.015, "mean_absolute_difference_as_percent_of_the_mean_size": 0.9, "mean_absolute_difference_in_changes_between_members_as_percent_of_their_mean_size": 3.2}, "optB88-vdW against rev-vdW-DF2": {"on_each_member's_sign": {"agree": 2, "disagree": 0}, "on_each_pair's_order": {"agree": 1, "disagree": 0}, "mean_difference": 0.0, "mean_absolute_difference_as_percent_of_the_mean_size": 0.0, "mean_absolute_difference_in_changes_between_members_as_percent_of_their_mean_size": 0.0}, "RPBE against rev-vdW-DF2": {"on_each_member's_sign": {"agree": 2, "disagree": 0}, "on_each_pair's_order": {"agree": 1, "disagree": 0}, "mean_difference": 0.295, "mean_absolute_difference_as_percent_of_the_mean_size": 18.6, "mean_absolute_difference_in_changes_between_members_as_percent_of_their_mean_size": 15.8}}}]}